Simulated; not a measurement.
{"title": "HBr breaking the Ge–Ge back bond of (*Ge)(*GeH)₂GeH, on Ge(110), with one H on each top Ge atom", "sort": "cleavage of a back bond", "process": "chemical etching, by neutral molecules or atoms in a vacuum, with no ions, light or solvent", "equation": "(*Ge)(*GeH)₂GeH + HBr(g) → (*GeH)₂GeHBr + *GeH", "notation": "A star marks an atom that is bound to the rest of the solid, a dot a dangling bond, and (g) one molecule or atom in the gas.", "surface": "Ge(110), with one H on each top Ge atom.", "molecules": ["HBr, hydrogen bromide"], "series": [{"series": "A molecule breaks one of a surface atom's bonds (the proton's relay: none; the surface: Ge(110), with one H on each top Ge atom; the site: 1; the bond: to *Ge (a back bond); the atom's end groups: H; the atom's bonds to the solid: 3)", "what_changes": "the etchant", "here": "HBr"}, {"series": "A molecule breaks one of a surface atom's bonds (the etchant: HBr; the proton's relay: none; the surface: Ge(110), with one H on each top Ge atom; the site: 1; the atom's end groups: H; the atom's bonds to the solid: 3; the kind of bond: one to the solid)", "what_changes": "the bond", "here": "to *Ge (a back bond)"}, {"series": "A molecule breaks one of a surface atom's bonds (the etchant: HBr; the proton's relay: none; the surface: Ge(110), with one H on each top Ge atom; the site: 1; the bond: to *Ge (a back bond); the atom's bonds to the solid: 3)", "what_changes": "the atom's end groups", "here": "H"}, {"series": "A molecule breaks one of a surface atom's bonds (the etchant: HBr; the proton's relay: none; the atom's end groups: H; the atom's bonds to the solid: 3; the kind of bond: one to the solid)", "what_changes": "the surface and its site, and where an atom has unlike bonds the one that breaks", "here": "Ge(110), with one H on each top Ge atom; site 1; (*Ge)(*GeH)₂GeH; bond to *Ge (a back bond)"}], "method": {"slab": "The slab was cut from the bulk crystal, with 5 atomic layers and an H-capped back. The lowest layer and its H are held. For this record DFT relaxed all but the 24 held atoms of the slab's 84 (Ge₆₀H₂₄), in a periodic cell of 12.00 by 11.31 Å at 90° (1.36 nm²) that is 27.5 Å high. The cell's sides and the held atoms' places were set beforehand, with our DFT code, another plane-wave PAW code.", "dft": "Plane-wave PAW DFT in VASP 6.6.1, with a cutoff of 500 eV, a 2×2 mesh of k-points shifted from Γ by 0.5 and 0.5 of a step, Gaussian smearing of 0.01 eV and a dipole correction. Each gas is one molecule in a box, at the same cutoff. The PAW datasets are VASP's Br_GW, Ge_GW, Ge_d and H_GW, whose projectors are applied in real space on slabs. Of an element's two, the one with the d shell as valence is for its atoms in the bonds that the search named, those that leave, those bound to N, O or F before the step, and a gas's. Structures were converged on r²SCAN+rVV10's own forces, to 0.045 eV/Å unless a doubt says otherwise, by our optimiser, in which a learned potential only chooses the next point. Each energy is then a single point from a fresh start, with its total moment held at a whole number. Where a closed shell on a slab had orbitals that polarise easily, or a narrow gap, a start with opposed moments was tried too, and a triplet if that won, if the gap was narrow or, in r²SCAN+rVV10, if one atom had filled and empty levels close together. A molecule with a small gap was tried at other total moments. Other methods began from r²SCAN+rVV10's moments, and on a slab kept an open shell's total. The lowest state is given, and that search can miss a lower one. The values in HSE06-D3(BJ), rev-vdW-DF2 and RPBE are such single points on r²SCAN+rVV10's structures, and not those methods' own minima or saddles. RPBE has no dispersion term, so can put a state that dispersion binds, as it does a large adsorbed molecule, far too high. Short launches in RPBE start each run, seed its spins, and print the charges of r²SCAN+rVV10's orbitals, which they then hold still. Their energies and forces, of which VASP can warn, aren't used. HSE06's exact exchange is on VASP's coarser grid (PRECFOCK = Fast), which by an estimate puts about 1% of such cases off by 0.02 to 0.05 eV, or over 10% of a small value.", "search": "Paths were searched with the potential PET-MAD (PET-MAD-S 1.6, learned from r²SCAN without spin), with D3(BJ) added. From 1 choice of reacting atoms it relaxed 99 poses with the bonds half made, tried to climb from 5 of them to saddles, and drove the bonds from 10 other starts, and found 3 paths, repeats included. 4 of the lowest paths were then tried in DFT. The record gives one that runs downhill from the gas if there is one, and otherwise the lowest, preferring those without side reactions. Each saddle has a negative curvature in DFT, and was followed down on both sides. A lower path, or another reaction altogether, may exist. Any barrier between the gas and the path's start wasn't searched for in DFT. Beside those counts, a second search from 22 new starts, with another learned potential, offered DFT two further paths. The lowest product was also sought by a second search, from new starts.", "clusters": "A value “on a cluster” is the slab's in HSE06-D3(BJ), plus the named method's less HSE06-D3(BJ)'s on H17BrGe7, which is cut from each structure around the reacting atoms, with H on its 13 cut bonds. A gas is its own cluster. Those runs are PySCF's, all-electron and scalar-relativistic (X2C), with density fitting and no counterpoise correction. The functionals are in x2c-TZVPPall with added diffuse functions, and the VV10 and rVV10 terms are evaluated on densities that were converged without them. Whatever the cluster leaves out, such as most of a molecule's binding by dispersion, stays the hybrid's. As a test of the cut, the change from r²SCAN+rVV10 to HSE06-D3(BJ) in the barrier differs by 0.02 eV between cluster and slab, or 1% of that value. In six steps of deposition, ωB97M-V's values on a cluster lay a mean 0.07 eV (6%) from its values on the whole slab in our DFT code, mostly binding more, and 0.19 eV (25%) for one adsorption.", "zero_point_terms": "They are harmonic, from the vibrations of 12 atoms at and around the reacting bonds, with all the others held. DFT's are from central differences of 0.03 Å, which soften the turning of an X–H, so that a free H₂'s or HF's reads up to about 200i cm⁻¹. "}, "known_errors": ["Where 17 saddles from the same search were set against experiments, mostly for small molecules on silicon and metals, r²SCAN+rVV10's energy from the gas was off by 0.38 eV on average (70% of their mean size), and too low in 16. Against seven measured activation energies of eliminations from silanes, halodisilanes and germanes in the gas, r²SCAN+rVV10 with zero-point terms was off by 0.18 eV on average (8%), and missed our mark on the changes between like reactions (0.28 eV off, or about 100% of their mean size). On those molecules ωB97M-V (7%) and CCSD(T) (5%) met our marks. The highest step of one atom's removal didn't predict the measured activation energies of eight whole etches of Si and SiO₂, and missed our mark. Three of those, all by halogens or their atoms, had a stage for which no path to a stable product was found, and the other five were off by 0.8 eV on average (about 80%). These checks, and any counts of repeated searches, are from calculations in our DFT code, another code. The quickest 26 of 28 steps that were searched afresh in both codes had the same sort of outcome, though in one a search found only a part of the path. Their r²SCAN+rVV10 barriers and other energies differed by a mean 0.018 eV (under 2%), and by at most 0.05 eV but for two reaction energies (0.13 and 0.28 eV), whose searches probably found different products. The other 2 weren't compared.", "In a random 44 steps with a whole barrier, a harder search from another seed moved that by a mean 0.04 eV (3%), and lowered no highest saddle by over 0.05 eV, but in two it found only a barrier 0.3 or 0.5 eV (5 or 48%) higher. Of eight with a partial or stray path, it lowered one by 1.05 eV (75% of those barriers' mean). Of 11 with no barrier, it gave a saddle in one. ", "Energies are electronic ones, extrapolated to no smearing, with no zero-point, thermal or entropy terms and no spin–orbit coupling. They hold for this slab and coverage, and the slab's size wasn't varied for this case."], "reacting_bonds": {"mechanism_searched": "The reacting Ge atom gains Br, and the Ge atom from which it parts gains H.", "site_and_mechanism": "directly", "bonds_to_form": ["Ge49–Br85", "Ge45–H86"], "bonds_to_break": ["Br85–H86", "Ge49–Ge45"]}, "outcome": "One saddle was found on the path.", "values": [{"quantity": "barrier", "definition": "The energy of the saddle less that of the path's start.", "eV": {"r²SCAN+rVV10": 1.93, "HSE06-D3(BJ)": 2.02, "rev-vdW-DF2": 1.81, "RPBE": 2.26, "ωB97M-V on a cluster": 2.28}, "agreement": "The slab's 3 methods with dispersion span 0.21 eV, or 11% of r²SCAN+rVV10's value.", "zero_point_term_to_add_eV": {"r²SCAN+rVV10": -0.06}}, {"quantity": "saddle's energy from the gas", "definition": "The energy of the saddle less that of the reactants apart. It's negative where the saddle lies below the gas's level.", "eV": {"r²SCAN+rVV10": 1.78, "HSE06-D3(BJ)": 1.8, "rev-vdW-DF2": 1.63, "RPBE": 2.3, "ωB97M-V on a cluster": 2.14}, "agreement": "The slab's 3 methods with dispersion agree on the sign, and span 0.17 eV, or 10% of r²SCAN+rVV10's value. RPBE, without dispersion, has the same sign as r²SCAN+rVV10.", "zero_point_term_to_add_eV": {"r²SCAN+rVV10": -0.05}}, {"quantity": "reverse barrier", "definition": "The energy of the saddle less that of the path's end.", "eV": {"r²SCAN+rVV10": 1.99, "HSE06-D3(BJ)": 2.03, "rev-vdW-DF2": 1.89, "RPBE": 2.14, "ωB97M-V on a cluster": 2.37}, "agreement": "The slab's 3 methods with dispersion span 0.14 eV, or 7% of r²SCAN+rVV10's value.", "zero_point_term_to_add_eV": {"r²SCAN+rVV10": -0.11}}, {"quantity": "largest rise", "definition": "Each method's own largest rise from one state to a later one, between the reactants and the products, among the states that it calculated. In r²SCAN+rVV10 it's from the path's start to the saddle.", "eV": {"r²SCAN+rVV10": 1.93, "HSE06-D3(BJ)": 2.02, "rev-vdW-DF2": 1.81, "RPBE": 2.3, "ωB97M-V on a cluster": 2.28}, "agreement": "The slab's 3 methods with dispersion span 0.21 eV, or 11% of r²SCAN+rVV10's value.", "zero_point_term_to_add_eV": {"r²SCAN+rVV10": -0.06}}, {"quantity": "adsorption energy", "definition": "The energy of the path's start less that of the reactants apart. It's negative where the gas binds, before it reacts. Only places near the reacting sites were searched.", "eV": {"r²SCAN+rVV10": -0.15, "HSE06-D3(BJ)": -0.21, "rev-vdW-DF2": -0.18, "RPBE": 0.04, "ωB97M-V on a cluster": -0.14}, "agreement": "The slab's 3 methods with dispersion agree on the sign, and span 0.06 eV, or 40% of r²SCAN+rVV10's value. RPBE, without dispersion, has the opposite sign to r²SCAN+rVV10.", "zero_point_term_to_add_eV": {"r²SCAN+rVV10": 0.01}}, {"quantity": "reaction energy"}], "rate_constants": {"about": "log₁₀ of rates in s⁻¹ over one saddle at one site, by harmonic transition-state theory. Each takes its method's energies, and r²SCAN+rVV10's quantum vibrations of the atoms that the zero-point terms cover, with those under 50 cm⁻¹ raised to that. The spread is that of the methods with dispersion. It isn't the whole error, since tunnelling, other paths, anharmonic motion and the other atoms' entropy are left out. None is given where a barrier is too low for the theory, or from a molecule that the method binds by under 3kT. They haven't been checked against measurements, and aren't rates of growth or etching.", "tables": [{"of": "From the gas over the saddle. It's for a free site and an ideal gas at 1 Torr, and holds while adsorbed molecules mostly desorb again. None is given where they would mostly fill the site.", "rates": [{"celsius": 25, "log10_per_second": {"r²SCAN+rVV10": -26.3, "HSE06-D3(BJ)": -26.8, "rev-vdW-DF2": -23.9, "RPBE": -35.2, "ωB97M-V on a cluster": -32.5}, "spread_in_decades": 8.6}, {"celsius": 250, "log10_per_second": {"r²SCAN+rVV10": -13.6, "HSE06-D3(BJ)": -13.9, "rev-vdW-DF2": -12.3, "RPBE": -18.7, "ωB97M-V on a cluster": -17.1}, "spread_in_decades": 4.8}, {"celsius": 600, "log10_per_second": {"r²SCAN+rVV10": -6.7, "HSE06-D3(BJ)": -6.9, "rev-vdW-DF2": -5.9, "RPBE": -9.8, "ωB97M-V on a cluster": -8.8}, "spread_in_decades": 2.9}]}, {"of": "From the path's start over the saddle. The molecule can desorb instead, so this doesn't rank gases by how readily they react.", "rates": [{"celsius": 25, "log10_per_second": {"r²SCAN+rVV10": -19.2, "HSE06-D3(BJ)": -20.7, "rev-vdW-DF2": -17.2, "RPBE": null, "ωB97M-V on a cluster": -25.1}, "spread_in_decades": 7.9}, {"celsius": 250, "log10_per_second": {"r²SCAN+rVV10": -5.6, "HSE06-D3(BJ)": -6.5, "rev-vdW-DF2": -4.5, "RPBE": null, "ωB97M-V on a cluster": null}}]}, {"of": "Backwards from the path's end over the saddle.", "rates": [{"celsius": 25, "log10_per_second": {"r²SCAN+rVV10": -19.1, "HSE06-D3(BJ)": -19.7, "rev-vdW-DF2": -17.4, "RPBE": -21.7, "ωB97M-V on a cluster": -25.6}, "spread_in_decades": 8.2}, {"celsius": 250, "log10_per_second": {"r²SCAN+rVV10": -5.2, "HSE06-D3(BJ)": -5.5, "rev-vdW-DF2": -4.2, "RPBE": -6.6, "ωB97M-V on a cluster": -8.9}, "spread_in_decades": 4.7}, {"celsius": 600, "log10_per_second": {"r²SCAN+rVV10": 2.3, "HSE06-D3(BJ)": 2.1, "rev-vdW-DF2": 2.9, "RPBE": 1.4, "ωB97M-V on a cluster": 0.1}, "spread_in_decades": 2.8}]}]}, "notes": ["A separate search over sites and conformers found no product of this equation alone that lies more than 0.05 eV below this path's."], "states": {"about": "All of these are r²SCAN+rVV10's, unless a key names another method. An atom's number is its place in the cell, and a bonded neighbour is any atom within about 1.3 times the sum of the covalent radii, which at a saddle can be a mere contact. Energies count from the surface before the step, with any arriving gas far away. An imaginary wavenumber is from DFT's curvature along a direction that the optimiser's model gave, so its size is roughly a lower limit. Stiff vibrations are the harmonic ones above 1300 cm⁻¹, of the atoms around the reacting bonds alone. A slab's gap and edges are those of the whole thin slab at its k-points, surface states and underside included, so they aren't the material's own. Those points omit Γ, so they can overstate even the slab's gap, and serve only to compare states. Where a molecule has no bound empty level, its LUMO is a state of its box. The dipole is the whole cell's, and is positive where its positive end is on top. Bader's charges are left out where their basins were doubtful, and on a slab with covalent bonds between like atoms, where their signs can mislead. Hirshfeld's are on another scale, and are usually several times smaller. ", "in_order": [{"state": "the surface before the step", "is": "a minimum", "lengths_Å": {"Ge49–Ge45": 2.44}, "stiff_vibrations_per_cm": [2041, 2062, 2066], "bonded_neighbours_Å": {"Ge45": "Ge49 2.44, Ge28 2.45, Ge37 2.45, Ge39 2.45", "Ge49": "H73 1.54, Ge55 2.43, Ge57 2.43, Ge45 2.44"}, "hirshfeld_charges_e": {"Ge45": 0.0, "Ge49": 0.06}, "gap_eV": {"r²SCAN+rVV10": 2.13, "HSE06-D3(BJ)": 2.47}, "band_edges_from_the_vacuum_eV": {"r²SCAN+rVV10": {"highest_filled": -4.97, "lowest_empty": -2.84}, "HSE06-D3(BJ)": {"highest_filled": -5.15, "lowest_empty": -2.68}}, "dipole_e_Å": -0.01}, {"state": "the arriving gas", "is": "a molecule of HBr", "lengths_Å": {"Br85–H86": 1.42}, "stiff_vibrations_per_cm": [2650], "bonded_neighbours_Å": {"Br85": "H86 1.42", "H86": "Br85 1.42"}, "hirshfeld_charges_e": {"Br85": -0.09, "H86": 0.09}, "homo_lumo_gap_eV": {"r²SCAN+rVV10": 6.77, "HSE06-D3(BJ)": 7.31}}, {"state": "the path's start", "is": "a minimum", "energy_eV": -0.15, "lengths_Å": {"Ge49–Br85": 4.67, "Ge45–H86": 4.58, "Br85–H86": 1.44, "Ge49–Ge45": 2.44}, "stiff_vibrations_per_cm": [1908, 2067, 2070, 2410], "bonded_neighbours_Å": {"Ge45": "Ge49 2.44, Ge28 2.45, Ge37 2.45, Ge39 2.45", "Ge49": "H73 1.56, Ge57 2.43, Ge55 2.43, Ge45 2.44", "Br85": "H86 1.44", "H86": "Br85 1.44"}, "hirshfeld_charges_e": {"Ge45": 0.0, "Ge49": 0.06, "Br85": -0.07, "H86": 0.06}, "gap_eV": {"r²SCAN+rVV10": 2.13, "HSE06-D3(BJ)": 2.47}, "dipole_e_Å": -0.19}, {"state": "the saddle", "is": "a saddle", "energy_eV": 1.78, "lengths_Å": {"Ge49–Br85": 3.07, "Ge45–H86": 1.97, "Br85–H86": 1.89, "Ge49–Ge45": 3.05}, "angles_deg": {"H86–Br85–Ge49": 34, "Ge45–Ge49–Br85": 73, "Br85–H86–Ge45": 142, "Ge49–Ge45–H86": 35}, "imaginary_wavenumber_per_cm": 732, "stiff_vibrations_per_cm": [2060, 2062, 2076], "bonded_neighbours_Å": {"Ge45": "H86 1.97, Ge39 2.47, Ge37 2.47, Ge28 2.51, Ge49 3.05", "Ge49": "H73 1.54, H86 1.82, Ge57 2.41, Ge55 2.41, Ge45 3.05", "Br85": "none", "H86": "Ge49 1.82, Ge45 1.97"}, "hirshfeld_charges_e": {"Ge45": 0.06, "Ge49": 0.13, "Br85": -0.15, "H86": -0.03}, "gap_eV": {"r²SCAN+rVV10": 1.32, "HSE06-D3(BJ)": 1.69}, "dipole_e_Å": -0.33}, {"state": "the path's end", "is": "a minimum", "energy_eV": -0.22, "lengths_Å": {"Ge49–Br85": 2.35, "Ge45–H86": 1.54, "Br85–H86": 2.91, "Ge49–Ge45": 4.15}, "stiff_vibrations_per_cm": [2042, 2046, 2050, 2074], "bonded_neighbours_Å": {"Ge45": "H86 1.54, Ge28 2.43, Ge39 2.44, Ge37 2.44", "Ge49": "H73 1.54, Br85 2.35, Ge55 2.46, Ge57 2.46", "Br85": "Ge49 2.35", "H86": "Ge45 1.54"}, "hirshfeld_charges_e": {"Ge45": 0.04, "Ge49": 0.16, "Br85": -0.1, "H86": -0.08}, "gap_eV": {"r²SCAN+rVV10": 2.13, "HSE06-D3(BJ)": 2.48}, "dipole_e_Å": -0.17}]}, "structures": {"about": "Positions in Å of the reacting groups and the atoms that hold them, with the vacuum along +z. The minima and saddles are r²SCAN+rVV10's. The slab is periodic in its plane, so two bonded atoms may be printed a cell apart.", "the path's start": "Ge28 6.00 1.41 11.23; Ge37 4.00 -1.42 13.22; Ge39 8.00 -1.42 13.23; Ge45 6.00 -0.01 13.22; Ge49 6.00 1.43 15.19; Ge55 3.99 2.81 15.22; Ge57 8.01 2.81 15.22; H73 6.00 0.51 16.44; Br85 5.99 -1.38 18.92; H86 6.00 -0.51 17.77", "the saddle": "Ge28 6.00 1.40 11.32; Ge37 3.99 -1.45 13.32; Ge39 8.02 -1.45 13.32; Ge45 6.00 -0.02 13.39; Ge49 6.01 1.98 15.68; Ge55 3.87 2.98 15.18; Ge57 8.15 2.98 15.17; H73 6.02 1.95 17.22; Br85 5.99 -0.81 16.95; H86 6.00 0.19 15.34", "the path's end": "Ge28 5.99 1.40 11.20; Ge37 3.99 -1.44 13.25; Ge39 7.99 -1.43 13.25; Ge45 5.99 -0.04 13.15; Ge49 5.99 2.49 16.43; Ge55 3.86 3.03 15.35; Ge57 8.13 3.03 15.35; H73 5.99 3.27 17.77; Br85 6.00 0.27 17.19; H86 5.99 0.93 14.35"}, "run_times": ["search for the step's paths with the learned potential PET-MAD and D3(BJ) (86 atoms): 1,865 s on 16 vCPUs (Intel Xeon).", "starts for a second search with the learned potential PET-MAD and D3(BJ) (86 atoms): 176 s on 8 vCPUs (AMD EPYC).", "searches for saddles and their ends with a learned potential, and not DFT (86 atoms): 24 s on one shared H100.", "single points on a second search's paths with the learned potential PET-MAD and D3(BJ) (86 atoms): 46 s on 4 vCPUs (AMD EPYC).", "search for the lowest product with the learned potential PET-MAD and D3(BJ) (86 atoms): 221 s on 16 vCPUs (AMD EPYC).", "first guesses at the step's saddles with the learned potential PET-MAD and D3(BJ) (86 atoms): 250 s on 16 vCPUs (AMD EPYC).", "relaxations with a learned potential, and not DFT (86 atoms): 22 s on one shared H100.", "checks of the proposed structures with the learned potential PET-MAD and D3(BJ) (86 atoms): 25 s on 8 vCPUs (Intel Xeon).", "single points of a molecule or a capped cluster in HSE06-D3(BJ), ωB97M-V, r²SCAN+rVV10, in a triple-zeta basis, in PySCF, 4 runs (23 to 25 atoms): 182 to 309 s each on 16 vCPUs (AMD EPYC, Intel Xeon).", "single points of a molecule or a capped cluster in HSE06-D3(BJ), ωB97M-V, r²SCAN+rVV10, in a triple-zeta basis, in PySCF (2 atoms): 10 s on 8 vCPUs (AMD EPYC)."]}